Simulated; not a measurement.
{"formula": "RbTlInCl6", "space_group": "P312", "property": "electric field gradients and quadrupole couplings", "method": {"name": "r²SCAN+rVV10", "program": "dft", "known_error": "In our tests on 74 crystals, none a known magnet or with a U, 83 quadrupole couplings lay typically 10% from the measured ones, but small ones can be far off, and in four salts with nearly degenerate d orbitals Fe's Mössbauer splittings were mostly 1.6 to 3 times too large."}, "notes": ["The gradients are for atoms at rest. Vzz is the tensor's principal value of largest size. A coupling is the size of eQVzz/h, for the isotope's tabulated quadrupole moment Q (Stone, IAEA, INDC(NDS)-0833, 2021).", "Spin–orbit coupling is left out, which can move the gradients at and beside Tl and In. In our tests it moved some heavy elements' by next to nothing, and Bi's in Bi₂Se₃ by over half.", "We haven't compared a gradient at Tl with measurement, so the known error doesn't cover it.", "The gradients are those of the magnetic state, whose order, uneven filling of the orbitals or slight distortion can give a site a gradient or an asymmetry that the structure's symmetry forbids. Where it makes a site's atoms differ, the largest is given. An NQR line leaves out the hyperfine field of that order, which would split it.", "The remaining notes are on the crystal's structure and ground state.", "r²SCAN+rVV10 can choose the wrong magnetic order, or give one to a crystal that really has none."], "caution": "Some of these results are doubtful; see the notes after them.", "values": {"sites": {"Rb": {"Vzz_1e21_V_per_m2": -1.07, "asymmetry": 0.01, "isotope": "87Rb", "quadrupole_coupling_size_MHz": 3.45, "highest_NQR_line_MHz": 1.72}, "Tl": {"Vzz_1e21_V_per_m2": 5.06, "asymmetry": 0.0}, "In": {"Vzz_1e21_V_per_m2": -0.6, "asymmetry": 0.01, "isotope": "115In", "quadrupole_coupling_size_MHz": 11.2, "highest_NQR_line_MHz": 1.86}, "Cl": {"Vzz_1e21_V_per_m2": -10.1, "asymmetry": 0.85, "Vzz_axis": "at 90° to its shortest bond (to In)", "isotope": "35Cl", "quadrupole_coupling_size_MHz": 19.9, "highest_NQR_line_MHz": 11.1}}}, "structure": {"cell": {"a": 7.011, "c": 6.832}, "sites": [["Rb", "1a", 0, 0, 0], ["Tl", "1d", "1/3", "2/3", 0.5], ["In", "1f", "2/3", "1/3", 0.5], ["Cl", "6l", 0.386, 0.0318, 0.7189]], "relaxed_in": "r²SCAN+rVV10", "starting_structure": "a calculated one from the Alexandria database"}, "ground_state": {"method": "r²SCAN+rVV10", "program": "dft", "energy_above_hull_meV_per_atom": 93, "magnetic_order": "antiferromagnetic"}, "notes_on_the_results": {"notes": ["By Löwdin's projections, Cl's p orbital along the axis of Vzz holds 1.94 electrons, and the two across it 1.76 each on average. These counts move charge from anions to cations, so they compare only between sites with like neighbours, and to about 0.03 electron. In our tests an imbalance of under 0.2 electron followed the gradient poorly.", "Where the asymmetry is near 1, Vzz's sign and axis say little.", "The remaining notes are on the crystal's structure and ground state.", "In r²SCAN+rVV10, a gap as narrow as this crystal's is often half the real one, or less.", "By the formula's charges, its Tl has a partly filled s shell, so in the real crystal those ions may split into two valences, and have no moments. In our tests the lowest forms of BaBiO₃, SrBiO₃ and BiO₂ had two Bi sites and no moments."]}, "run_times": {"this_property": ["r²SCAN+rVV10 single point with electric field gradients (18 atoms, 96 k-points, spin-polarised): 66 s on 16 vCPUs (Intel Xeon).", "r²SCAN+rVV10 single point (18 atoms, 96 k-points, spin-polarised): 35 s on 16 vCPUs (AMD EPYC).", "Together these used 27 vCPU-minutes."]}}